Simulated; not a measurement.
{"formula": "V4Cr3Ir", "space_group": "P4/mmm", "property": "magnetic ordering temperature, exchange couplings and magnons", "method": {"name": "r²SCAN linear response, with a classical Monte Carlo", "program": "The DFT code and UppASD 6.0.2"}, "notes": ["The spins are turned slightly, with all the electrons free to relax, and the energy is mapped on E = −Σ J e·e over pairs of unit vectors, so a positive J favours parallel spins.", "The Curie–Weiss temperature is much rougher than an ordering temperature, and can have the wrong sign where couplings compete.", "A coupling's neighbours are the number of such pairs that an atom of its first site has, on average.", "An element's sites are numbered as they come in the structure.", "The values leave out spin–orbit coupling.", "The remaining notes are on the crystal's structure and ground state.", "r²SCAN puts the magnetic metals Cr, Fe and Co too low in energy beside many of their compounds, so one that has been made can seem unstable, most of all where that element is among its competing phases.", "r²SCAN can give a metal moments that are too large, or that the real one lacks, and can choose the wrong order."], "caution": "Some of these results are doubtful; see the notes after them.", "values": {"curie_temperature_K": 1370, "mean_field_temperature_K": 1980, "curie_weiss_temperature_K": -4610, "model_keeps_the_order": true, "magnon_bandwidth_meV": 860, "spin_wave_stiffness_meV_Å2": 9480, "exchange_stiffness_pJ_per_m": 25, "mean_spins_with_what_they_induce_μB": {"V": 0.99, "Cr1": 1.51, "Cr2": 1.68, "Cr3": 1.43}, "chief_couplings": [{"pair": "V–Cr1", "distance_Å": 2.54, "neighbours": 2, "spins": "opposed", "J_meV": -98.3}, {"pair": "V–Cr3", "distance_Å": 2.54, "neighbours": 2, "spins": "opposed", "J_meV": -89.8}, {"pair": "V–Cr2", "distance_Å": 2.58, "neighbours": 2, "spins": "opposed", "J_meV": -94.7}, {"pair": "V–Cr2", "distance_Å": 4.92, "neighbours": 4, "spins": "opposed", "J_meV": -9.8}, {"pair": "V–V", "distance_Å": 2.89, "neighbours": 1, "spins": "parallel", "J_meV": -32.4}, {"pair": "V–V", "distance_Å": 2.96, "neighbours": 4, "spins": "parallel", "J_meV": -21.3}, {"pair": "Cr1–Cr3", "distance_Å": 2.96, "neighbours": 4, "spins": "parallel", "J_meV": -20.3}, {"pair": "Cr2–Cr3", "distance_Å": 4.19, "neighbours": 8, "spins": "parallel", "J_meV": -19.5}, {"pair": "Cr1–Cr2", "distance_Å": 2.96, "neighbours": 2, "spins": "parallel", "J_meV": -29.8}]}, "structure": {"cell": {"a": 4.181, "c": 5.925}, "sites": [["V", "4i", 0, 0.5, 0.2438], ["Cr", "1a", 0, 0, 0], ["Cr", "1b", 0, 0, 0.5], ["Cr", "1c", 0.5, 0.5, 0], ["Ir", "1d", 0.5, 0.5, 0.5]], "relaxed_in": "r²SCAN", "starting_structure": "a calculated one from the Alexandria database"}, "ground_state": {"method": "r²SCAN", "program": "dft", "energy_above_hull_meV_per_atom": 42, "magnetic_order": "ferrimagnetic"}, "notes_on_the_results": {"notes": ["In this calculation it is a metal. The moment on Ir (0.15 μB) counts as induced, and not as a spin. Induced moments are by Hirshfeld's partitioning.", "All of one atom's couplings add up to: V +402, Cr1 +668, Cr2 +642, Cr3 +606 meV. In such a sum each counts as positive where it favours this order. The model fades them out between 12 and 24 Å, and each sum is of the faded ones, though the chief couplings are given whole. In the model, parallel spins lie 861 meV per spin above this order, with the structure held.", "In the model this order is stable against every small turn, so no spiral, canting or other order lies lower.", "Pairs with the small moments of V carry 87% of the couplings. Such moments change their size as they turn, which the model leaves out, so the temperatures are rough. Couplings that oppose this order cancel 42% of those that favour it. The Monte Carlo's figure is sensitive to errors in that share. In a ferrimagnet the Curie–Weiss temperature describes only the susceptibility far above the transition, and says little about the transition itself.", "The magnons are from linear spin-wave theory without anisotropy. Their stiffness is the geometric mean of three principal values that run from 8100 to 10000 meV Å². The higher magnons would be broadened by the electrons' spin flips.", "The response is on a k-mesh of 864 points, with a smearing of 0.1 eV.", "A metal's distant couplings converge slowly. In our test on 142 metals of up to 16 atoms, by the force theorem, a k-mesh 1.5 times as fine, with the couplings faded out by 36 Å, changed the mean-field temperature by a median 1%. It changed those stiffnesses and magnon speeds that we would give as values by a median 3%, and one in ten by over 14%, and it reversed the order's stability against small turns in 9 of the metals."]}, "run_times": {"this_property": ["r²SCAN single point (8 atoms, 150 k-points, spin-polarised, light settings): 7 s on 4 vCPUs (AMD EPYC).", "r²SCAN single point with exchange couplings (8 atoms, 864 k-points, spin-polarised): 12 min on 8 vCPUs (Intel Xeon).", "UppASD, classical Heisenberg Monte Carlo temperature scan with the model's ground state and spin waves (7 spins and 13,722 couplings per cell, supercells of some thousands of spins): 12 min on 4 vCPUs (AMD EPYC).", "Together these used 2.4 vCPU-hours."]}}